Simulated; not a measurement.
{"formula": "Ba3OSe2", "space_group": "C2/c", "property": "effective masses", "method": {"name": "r²SCAN+rVV10 without spin–orbit coupling or phonons, as the bare bands' conductivity masses, averaged over each edge's carriers at 300 K", "program": "The DFT code and BoltzTraP2 26.3.1", "known_error": "We have no test on bands as narrow as its holes', whose masses depend strongly on the functional, and whose real carriers often hop as small polarons, while in our tests the electrons' masses of 12 semiconductors were 8% off HSE06's."}, "notes": ["A carrier's mass is the harmonic mean over directions.", "The distance to the next band is the least at one k-point, among the states within 0.1 eV of the edge.", "Coordinates of k are in the reciprocal axes of the conventional cell.", "The remaining notes are on the crystal's structure and ground state.", "The gap in r²SCAN+rVV10 is typically 20 to 30% too narrow, by our tests."], "caution": "Some of these results are doubtful; see the notes after them.", "values": {"electron_mass_mₑ": 1.4, "electron_masses_by_direction_mₑ": {"at 13° from the normal to the bc plane": 0.73, "at 13° from c": 1.9, "along b": 4.6}, "electron_density_of_states_mass_mₑ": 2.1, "effective_density_of_conduction_states_at_300_K_per_cm3": 7.8e+19, "conduction_bottom_at": "near k = (0, 0.8, 0)", "distance_to_the_next_conduction_band_eV": 0.0, "hole_mass_mₑ": 3.9, "hole_masses_by_direction_mₑ": {"along a": 1.9, "along b": 6.4, "normal to the ab plane": 11}, "hole_density_of_states_mass_mₑ": 8.7, "effective_density_of_valence_states_at_300_K_per_cm3": 6.4e+20, "valence_top_at": "near k = (0, 0.8, 0)", "distance_to_the_next_valence_band_eV": 0.0}, "structure": {"cell": {"a": 7.007, "b": 14.212, "c": 15.691, "beta": 94.71}, "sites": [["Ba", "4e", 0, 0.0137, 0.25], ["Ba", "4e", 0, 0.4003, 0.25], ["Ba", "8f", 0.185, 0.3245, 0.8684], ["Ba", "8f", 0.2363, 0.0975, 0.5318], ["O", "8f", 0.2224, 0.4958, 0.8416], ["Se", "8f", 0.2203, 0.2069, 0.3427], ["Se", "8f", 0.241, 0.1019, 0.9273]], "relaxed_in": "r²SCAN+rVV10", "starting_structure": "a calculated one from the Alexandria database"}, "ground_state": {"method": "r²SCAN+rVV10", "program": "dft", "energy_above_hull_meV_per_atom": 71, "magnetic_order": "none"}, "notes_on_the_results": {"notes": ["With spin–orbit coupling the valence top is at Γ, so the holes' masses may differ from these."]}, "run_times": {"this_property": ["r²SCAN+rVV10 single point with band energies, 7 runs (24 atoms, 16 k-points): from 9 s (bands at 2 k-points) to 2.0 min (bands at 320 k-points) on 16 vCPUs (AMD EPYC), summing to 7.4 min.", "BoltzTraP2, band interpolation and Boltzmann transport (24 atoms, 16 bands, 509 irreducible k-points): 13 s on 4 vCPUs (AMD EPYC).", "Together these used 2.0 vCPU-hours."]}}